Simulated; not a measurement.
{"formula": "Hf3NiP2", "space_group": "Pnma", "property": "relaxed structure and formation energy", "method": {"name": "r²SCAN", "program": "dft", "known_error": "On compounds other than oxides and halides in our tests, it missed measured formation enthalpies by 0.06 eV per atom and volumes by 1.6% on average. Its competing phases and elements may have used any of our builds. Put on one zero, their energies agreed within 0.13 meV per atom in nine of ten, but about one magnetic run in fifty ended in another state."}, "notes": ["A learned potential took the relaxation's first steps, and DFT finished it. No distortion of lower symmetry was looked for, except any that an order of spins or orbitals brings, so the crystal may be unstable against one.", "The values with spin–orbit coupling rest on a further run, with no atom moved. All the others leave it out.", "The hull is built from a list of measured and predicted phases of these elements, in the same method. Most of those were relaxed by a learned potential and then loosely by DFT, which in a few left the potential's cell as it was.", "In our tests the cohesive energies of 22 transition metals missed by 0.4 eV per atom on average, and a compound carries its elements' errors in proportion.", "The states at the Fermi level are averaged over about 0.1 eV.", "A label such as Hf1 counts that element's sites, in the structure's order.", "The formation energy is relative to hcp Hf, ferromagnetic fcc Ni and black P (measured enthalpies usually start from red P or else from white P, which lies higher).", "Our list of phases has no other structure of this formula, so none was compared."], "values": {"formation_energy_eV_per_atom": -1.128, "energy_above_hull_meV_per_atom": 43, "cohesive_energy_eV_per_atom": 6.21, "band_gap_eV": 0.0, "states_at_fermi_level_per_eV_per_atom": 0.44, "unenhanced_sommerfeld_coefficient_mJ_per_K2_per_mol_of_atoms": 1.03, "density_g_per_cm3": 11.24, "volume_Å3_per_atom": 16.16, "magnetic_order": "none", "formation_energy_with_spin_orbit_eV_per_atom": -1.129, "band_gap_with_spin_orbit_eV": 0.0, "states_at_fermi_level_with_spin_orbit_per_eV_per_atom": 0.44, "dimensions_of_bonding": 3, "is_polar": false, "nearest_neighbours_Å": {"Ni–P": 2.19, "Hf–P": 2.64, "Hf–Ni": 2.65}, "neighbours": {"Hf1": "5 P (2 at 2.64, 2 at 2.69 and 1 at 2.79 Å), 1 Ni at 2.78 Å and 11 Hf at 3.28 to 3.72 Å", "Hf2": "2 Ni at 2.65 Å, 5 P (4 at 2.65 to 2.78 and 1 at 3.30 Å) and 10 Hf at 3.10 to 3.72 Å", "Hf3": "3 Ni (2 at 2.65 and 1 at 2.66 Å), 5 P (2 at 2.70, 2 at 2.76 and 1 at 2.80 Å) and 6 Hf at 3.10 to 3.43 Å", "Ni": "3 P (2 at 2.19 and 1 at 2.24 Å) and 6 Hf (4 at 2.65, 1 at 2.66 and 1 at 2.78 Å) [NiP₃ trigonal plane]", "P1": "1 Ni at 2.24 Å and 8 Hf (7 at 2.64 to 2.79 and 1 at 3.30 Å)", "P2": "2 Ni at 2.19 Å (111° apart) and 7 Hf at 2.65 to 2.80 Å"}, "shortest_distances_of_other_pairs_Å": {"Ni–Ni": 3.61}, "lowest_mixture_of_other_formulas": [{"formula": "Hf2NiP", "space_group": "P2_1/m", "share_of_atoms": 0.667, "formation_energy_eV_per_atom": -1.039, "structure_is_from": "the Materials Project"}, {"formula": "HfP", "space_group": "P6_3/mmc", "share_of_atoms": 0.333, "formation_energy_eV_per_atom": -1.437, "structure_is_from": "the Materials Project"}], "energy_above_that_mixture_meV_per_atom": 43}, "structure": {"cell": {"a": 10.374, "b": 3.612, "c": 10.35}, "sites": [["Hf", "4c", 0.0528, 0.25, 0.1212], ["Hf", "4c", 0.2037, 0.25, 0.7953], ["Hf", "4c", 0.3784, 0.25, 0.066], ["Ni", "4c", 0.129, 0.25, 0.3783], ["P", "4c", 0.3104, 0.25, 0.4954], ["P", "4c", 0.4712, 0.25, 0.812]], "relaxed_in": "r²SCAN", "before_relaxation": {"source": "a calculated one from the Alexandria database", "space_group": "Pnma", "cell": {"a": 10.426, "b": 3.634, "c": 10.354}, "sites": [["Hf", "4c", 0.0518, 0.25, 0.1211], ["Hf", "4c", 0.2033, 0.25, 0.797], ["Hf", "4c", 0.3774, 0.25, 0.0674], ["Ni", "4c", 0.1291, 0.25, 0.3784], ["P", "4c", 0.311, 0.25, 0.4969], ["P", "4c", 0.472, 0.25, 0.8118]]}}, "notes_on_the_results": {"notes": ["Through its 5 P, Hf1 shares edges with 11 Hf and 1 Ni, and corners with 11 Hf (Hf–P–Hf 131 to 148°) and 5 Ni. Through its 5 P, Hf2 shares a face with 1 Hf, edges with 7 Hf and 2 Ni, and corners with 16 Hf (Hf–P–Hf 82 to 152°) and 3 Ni. Through its 5 P, Hf3 shares a face with 1 Hf, edges with 8 Hf and 3 Ni, and corners with 13 Hf (Hf–P–Hf 126 to 148°) and 2 Ni. Through its 3 P, Ni shares edges with 6 Hf, and corners with 10 Hf and 2 Ni (Ni–P–Ni 111°).", "The relaxed crystal is itself among the listed phases, one from Alexandria.", "No lower state came from starting with parallel or opposed spins."]}, "run_times": {"relaxation_and_ground_state": ["The learned potential PET-OMat, first guess at the structure, which DFT may not use (24 atoms): 10 s on 4 vCPUs (Intel Xeon).", "r²SCAN single point (24 atoms, 32 k-points, spin-polarised): 26 s on 16 vCPUs (Intel Xeon).", "r²SCAN single point, 11 runs: from 41 s (24 atoms, 108 k-points, light settings) to 7.2 min (24 atoms, 90 k-points, spin-polarised, light settings) on 4 vCPUs, summing to 30 min.", "r²SCAN relaxation (24 atoms, 108 k-points, 6 steps): 32 s on 16 vCPUs (AMD EPYC).", "r²SCAN single point with band energies (24 atoms, 126 k-points, bands at 138 k-points): 2.9 min on 4 vCPUs (Intel Xeon 6975P-C).", "r²SCAN single point with density of states (24 atoms, 48 k-points, 384-point k-mesh for the density of states): 1.9 min on 4 vCPUs (Intel Xeon 6975P-C).", "r²SCAN+SOC single point with density of states (24 atoms, 48 k-points, 384-point k-mesh for the density of states): 3.5 min on 16 vCPUs (AMD EPYC).", "Together these used 3.5 vCPU-hours."]}}